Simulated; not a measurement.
{"material": "anatase TiO₂, as a (001) film clamped to the lattice of SrRuO₃", "wanted": "its permittivity, soft modes and gap, as a capacitor's dielectric", "series": ["anatase TiO₂, as a (001) film strained towards the lattice of SrRuO₃: the share of the misfit changes", "anatase TiO₂, as a (001) film clamped to the lattice of an electrode: the electrode changes"], "method": "Plane-wave PAW DFT in VASP 6.6.1 (a patched build, r10), at 0 K and without spin, in a neutral periodic cell, Ti₈O₁₆. It has a cutoff of 600 eV, mostly the GW potentials, a correction for Pulay stress, and 8 k-points, moved a quarter of a step off Γ. The learned potential PET-MAD searched for distortions from 33 shaken starts, and PBEsol relaxed its lowest 2 minima and went on from the lowest. Each functional relaxed the atoms and the lattice itself, and went on downhill wherever a vibration at Γ was unstable, alone or with a strain, whose stiffness was taken from the learned potential. So only distortions with this cell's period were tried. The film is a bulk cell with no surfaces, which can stretch and shear out of its plane. Its strain is counted from the stress-free cell's lattice in the same functional, made tetragonal at its own volume, and is positive in tension. The electrode gives only its lattice, which is relaxed in that functional without spin. The misfit is between the two crystals' lattices, each averaged to its ideal phase's symmetry. Force constants are by central differences: along all 69 directions in PBEsol, and along the soft and polar ones (13 in r²SCAN+rVV10 and 15 in the LDA) in the others, with PBEsol's between the rest. Optical permittivities and Born charges are by perturbation theory, which VASP doesn't have for meta-GGAs. So each permittivity that is labelled r²SCAN+rVV10 has that functional's structure and forces, but PBEsol's optical part and Born charges on that structure. For fields of 1 MV/cm, the atoms are relaxed at fixed strain under the field's forces on their zero-field Born charges, with the symmetry that the field leaves. Gaps are on a finer mesh through Γ. A hybrid's is for the r²SCAN+rVV10 structure, as PBEsol's gap there plus the hybrid's change from it on a coarse mesh. The dielectric-dependent hybrid is PBE0 with its share of exact exchange set to 1 over PBEsol's mean optical permittivity there.", "definitions": "Permittivities are relative and at fixed strain, for one domain with classical ions at 0 K, and have no part from moving walls, hopping defects or carriers. a, b and c are the conventional axes of the ideal anatase structure, as this cell deforms them. Where it shears them, values along a, b and c are along the three perpendicular directions that lie nearest to them. A mean is a third of the trace. A numerical range is for every force constant being 0.1 eV/Å² stiffer or softer, and a permittivity is given as over a value where a direction that carries a dipole is too flat to resolve. The permittivity between two fields is the change in electric displacement over the change in field, each applied to the relaxed cell. An axis's soft mode is the lowest transverse vibration that gives at least a tenth of the ions' permittivity along it, or else the one that gives most. Where several give about a tenth, a slight change in the forces can change which that is. Even with no strain, a film's plane can split equal vibrations, and so their share. A negative frequency is an imaginary one. A polar distortion is one that allows a polarisation which the ions on their ideal sites wouldn't, and may be only a dopant's off-centring. Shifts are from the nearest ideal sites, less the anions' mean shift. Their polarisation has no part from the electrons, and includes that of the atoms that move around a dopant or vacancy, which isn't ferroelectricity. Space groups hold within 0.012 Å, and coordinations are Hoppe's effective ones. A cell's framework is the bonds of the cations on Ti's sites, up to 1.3 times each one's mean length. The cell counts as its phase while it keeps most of the ideal framework's bonds, gains few others, and keeps roughly its shape, so it may be tilted, distorted, or rebuilt around a dopant.", "known_errors": ["Against measurements, where the first method is judged by marks that were set beforehand. In these checks alone, a cell with any polar distortion counts as having a 1/ε of 0, since none of the measured crystals is ferroelectric.", "1/ε of rutile, anatase, SnO₂ and GeO₂ at room temperature, in r²SCAN+rVV10, PBEsol and the LDA: 7 values are off by a mean 27%, 31% and 21%, or with signs −23%, −31% and −19% (mark 20%). That misses.", "1/ε of rutile, titanates and BaZrO₃ under 50 K, in r²SCAN+rVV10, PBEsol and the LDA: 6 values are off by a mean 32%, 49% and 31%, or with signs −27%, −49% and −2.7% (mark 20%). That misses.", "1/ε between undoped oxides or their axes, in r²SCAN+rVV10, PBEsol and the LDA: 20 changes are off by 23%, 24% and 26% of their mean size (mark 50%); the sign is right in 20, 20 and 20 of 20 (mark 80%). That passes. Scored again afterwards, with each polar cell's own permittivity: 20 changes are off by 24%, 26% and 26% of their mean size; the sign is right in 20, 19 and 20 of 20.", "Anatase's soft mode under strain, with no measurement on strained rutile, in r²SCAN+rVV10, PBEsol and the LDA: 3 changes are off by 113%, 121% and 62% of their mean size (mark 50%); the sign is right in 3, 3 and 3 of 3 (mark 100%). That misses.", "SrTiO₃'s permittivity between ±1 MV/cm at room temperature, from a fit that is probably extrapolated, and which of two directions in rutile a field lowers more, in r²SCAN+rVV10, PBEsol and the LDA: 1 value is off by 39%, 54% and 17%, or with signs 39%, 54% and 17% (mark 30%); the sign is right in 1, 1 and 1 of 1 (mark 100%). That misses.", "Undoped oxides' soft modes at room temperature, in r²SCAN+rVV10, PBEsol and the LDA: 11 values are off by a mean 17%, 27% and 15%, or with signs −14%, −27% and −9% (mark 15%). That misses.", "Lattice constants from rutile to RuO₂, IrO₂ and SnO₂, in r²SCAN+rVV10, PBEsol and the LDA: 6 changes are off by 10%, 17% and 16% of their mean size (mark 20%); the sign is right in 6, 6 and 6 of 6 (mark 100%). That passes.", "Undoped oxides' lattice constants at room temperature, in r²SCAN+rVV10, PBEsol and the LDA: 12 values are off by a mean 0.2%, 0.3% and 1.2%, or with signs −0.2%, −0.3% and −1.2% (mark 0.5%). That passes.", "Undoped oxides' optical permittivity, which for the first method is PBEsol's on its structure, in r²SCAN+rVV10, PBEsol and the LDA: 7 values are off by a mean 15%, 16% and 15%, or with signs 15%, 16% and 15% (mark 10%). That misses.", "Undoped oxides' gaps, mostly optical ones, in HSE06, the dielectric-dependent hybrid, r²SCAN+rVV10, PBEsol and the LDA: 18 values are off by a mean 8%, 6%, 29%, 42% and 40%, or with signs −2.6%, 3.0%, −29%, −42% and −40% (mark 10%); 11 changes are off by 38%, 20%, 38%, 48% and 43% of their mean size (mark 50%); the sign is right in 10, 11, 10, 9 and 10 of 11 (mark 80%). That passes.", "A ferroelectric cell's permittivity is that of one frozen domain. So a dopant or strain that makes it more polar can lower it here, and yet raise it at room temperature, by bringing the Curie point nearer. No such permittivity has a check against measurements.", "A finer k-mesh moved a soft mode's force constant by up to 0.1 eV/Å² in rutile, anatase and SrTiO₃, which is about 3% of a permittivity of 100, and 30% of one of 1,000. Equivalent axes can differ by as much. Four cases were repeated whole on finer meshes, which moved their gaps by under 1%.", "In the first 63 repeats in Quantum ESPRESSO, with other potentials, PBEsol's 1/ε differed by a median 3%. Soft crystals differed more: KTaO₃'s permittivity was about 330 here and 2,500 there, and BaO's 109 and 75.", "The learned potential slightly favours polar forms. Of the first 135 cells that were searched again from another seed, two ended lower, by 1 and 4 meV per formula unit. "], "static_permittivity_normal_to_the_film": {"r²SCAN+rVV10": 51.9, "PBEsol": 68.5, "LDA": 33.3}, "static_permittivity_along_a_b_c": {"r²SCAN+rVV10": [66.8, 66.8, 51.9], "PBEsol": [76.1, 76.1, 68.5], "LDA": [102, 102, 33.3]}, "mean_static_permittivity": {"r²SCAN+rVV10": 61.9, "PBEsol": 73.6, "LDA": 79.3}, "optical_permittivity_along_a_b_c": {"PBEsol on the r²SCAN+rVV10 structure": [6.53, 6.53, 6.39], "PBEsol": [6.55, 6.55, 6.39], "LDA": [6.82, 6.82, 6.47]}, "normal to the film": {"static_permittivity's_numerical_range": {"r²SCAN+rVV10": [50.3, 53.7], "PBEsol": [65.0, 72.6], "LDA": [32.8, 33.9]}, "permittivity_between_fields_of_±1_MV_per_cm": {"r²SCAN+rVV10": 50.8, "PBEsol": 64.5, "LDA": 33.5}, "polarisation_gained_in_each_field_uC_per_cm2": {"r²SCAN+rVV10": [4.41, 4.41], "PBEsol": [5.63, 5.63], "LDA": [2.87, 2.87]}, "energy_stored_in_each_field_J_per_cm3": {"r²SCAN+rVV10": [2.16, 2.16], "PBEsol": [2.74, 2.74], "LDA": [1.44, 1.44]}}, "soft_mode_along_a_b_c_per_cm": {"r²SCAN+rVV10": [217, 217, 108], "PBEsol": [202, 202, 87], "LDA": [182, 182, 117]}, "its_share_of_the_ions'_permittivity": {"r²SCAN+rVV10": [0.51, 0.51, 0.64], "PBEsol": [0.48, 0.48, 0.72], "LDA": [0.92, 0.92, 0.33]}, "the_cell's_lowest_and_highest_optical_vibration_per_cm": {"PBEsol": [58, 756]}, "gap_eV": {"r²SCAN+rVV10": 2.53, "PBEsol": 2.12, "LDA": 1.91, "HSE06": 3.67, "dielectric-dependent hybrid": 3.53}, "dielectric-dependent_hybrid's_share_of_exact_exchange": 0.154, "space_group": {"r²SCAN+rVV10": "P4_12_12", "PBEsol": "P4_12_12", "LDA": "P4_12_12"}, "a_b_c_A": {"r²SCAN+rVV10": [3.91, 3.91, 9.095], "PBEsol": [3.9, 3.9, 9.118], "LDA": [3.864, 3.864, 9.049]}, "angles_deg": {"r²SCAN+rVV10": [90.0, 90.0, 90.0], "PBEsol": [90.0, 90.0, 90.0], "LDA": [90.0, 90.0, 90.0]}, "volume_per_formula_unit_A3": {"r²SCAN+rVV10": 34.76, "PBEsol": 34.67, "LDA": 33.78}, "mean_polar_shift_of_Ti_along_a_b_c_A": {"r²SCAN+rVV10": [0.0, 0.0, 0.0], "PBEsol": [0.0, 0.0, 0.0], "LDA": [0.0, 0.0, 0.0]}, "as_a_film": {"normal_along_a_b_c": [0.0, 0.0, 1.0], "electrode's_a_A": {"r²SCAN+rVV10": [3.91], "PBEsol": [3.9], "LDA": [3.864]}, "strain_of_a_that_sets_the_plane_percent": {"r²SCAN+rVV10": [3.57], "PBEsol": [3.46], "LDA": [3.26]}, "mean_stress_in_the_plane_GPa": {"r²SCAN+rVV10": 9.1, "PBEsol": 8.2, "LDA": 9.6}, "energy_over_the_stress-free_cell_meV_per_formula_unit": {"r²SCAN+rVV10": 79.5, "PBEsol": 68.8, "LDA": 67.8}}, "what_explains_them_in_r²SCAN+rVV10": {"by_element": {"Ti": {"mean_bond_A": 1.958, "shortest_bond_A": 1.904, "coordination": 5.8, "largest_shift_A": 0.15, "mean_PBEsol_born_charge_along_a_b_c_e": [6.06, 6.06, 5.86]}, "O": {"largest_shift_A": 0.06, "mean_PBEsol_born_charge_along_a_b_c_e": [-3.03, -3.03, -2.93]}}, "framework's_bonds": {"ideal": 48, "lost": 0, "new": 0}, "valence_edge": {"over_the_mean_potential_at_the_oxygen_cores_eV": 122.34, "elements'_shares": {"O": 0.97}}, "conduction_edge": {"over_the_mean_potential_at_the_oxygen_cores_eV": 124.87, "elements'_shares": {"Ti": 0.92, "O": 0.08}}}, "changes": {"from": "anatase TiO₂, as a (001) film at 0% biaxial strain", "1000 over the static permittivity normal to the film": {"r²SCAN+rVV10": -16.7, "PBEsol": -19.2, "LDA": -6.5, "methods_agree_on_the_sign": "yes"}, "1000 over the mean static permittivity": {"r²SCAN+rVV10": -4.7, "PBEsol": -5.6, "LDA": -9.8, "methods_agree_on_the_sign": "yes"}, "the permittivity between fields of ±1 MV/cm normal to the film": {"r²SCAN+rVV10": 23.0, "PBEsol": 34.9, "LDA": 6.1, "methods_agree_on_the_sign": "yes"}, "the gap, in eV": {"r²SCAN+rVV10": -0.02, "PBEsol": -0.02, "LDA": -0.2, "HSE06": -0.02, "dielectric-dependent hybrid": 0.03, "methods_agree_on_the_sign": "no"}}, "r²SCAN+rVV10_structure": {"cell_A": [[3.91, 3.91, 0.0], [3.91, -3.91, 0.0], [0.0, 0.0, -9.095]], "fractional_positions": {"Ti": "0.0268 0.5000 0.5000; 0.5268 0.0000 0.5000; 0.2500 0.2232 0.2500; 0.9732 0.0000 0.0000; 0.2500 0.7768 0.7500; 0.7500 0.2768 0.7500; 0.7500 0.7232 0.2500; 0.4732 0.5000 0.0000", "O": "0.9993 0.4934 0.2865; 0.9993 0.5066 0.7135; 0.0007 0.0066 0.7865; 0.4993 0.9934 0.2865; 0.2434 0.2507 0.0365; 0.2566 0.2507 0.4635; 0.4993 0.0066 0.7135; 0.0007 0.9934 0.2135; 0.2566 0.7493 0.5365; 0.2434 0.7493 0.9635; 0.5007 0.5066 0.7865; 0.7566 0.2493 0.5365; 0.7434 0.7507 0.0365; 0.7566 0.7507 0.4635; 0.7434 0.2493 0.9635; 0.5007 0.4934 0.2135"}}, "run_times": ["a search with the learned potential PET-MAD, 3 runs (20 to 24 atoms): 60 to 105 s each on 16 vCPUs (AMD EPYC).", "PBEsol relaxation in VASP, 6 runs (20 to 24 atoms): 137 to 1,332 s each on 16 vCPUs (AMD EPYC, Intel Xeon).", "PBEsol forces on displaced atoms in VASP, 2 runs (24 atoms): 558 to 767 s each on 16 vCPUs (AMD EPYC).", "r²SCAN+rVV10 relaxation in VASP, 3 runs (20 to 24 atoms): 597 to 2,132 s each on 16 vCPUs (AMD EPYC, Intel Xeon).", "PBEsol permittivity and Born charges by perturbation theory in VASP, 3 runs (24 atoms): 490 to 895 s each on 16 vCPUs (AMD EPYC, Intel Xeon).", "r²SCAN+rVV10 forces on displaced atoms in VASP, 2 runs (24 atoms): 898 to 1,545 s each on 16 vCPUs (AMD EPYC).", "r²SCAN+rVV10 relaxation under constant forces in VASP (24 atoms): 938 s on 16 vCPUs (AMD EPYC).", "r²SCAN+rVV10 levels on a fine mesh in VASP (24 atoms): 546 s on 16 vCPUs (AMD EPYC).", "PBEsol relaxation under constant forces in VASP (24 atoms): 214 s on 16 vCPUs (AMD EPYC).", "PBEsol levels on a fine mesh in VASP, 3 runs (24 atoms): 246 to 298 s each on 16 vCPUs (AMD EPYC, Intel Xeon).", "LDA relaxation in VASP, 3 runs (20 to 24 atoms): 190 to 1,963 s each on 16 vCPUs (AMD EPYC, Intel Xeon).", "LDA forces on displaced atoms in VASP, 3 runs (24 atoms): 141 to 344 s each on 16 vCPUs (AMD EPYC).", "LDA permittivity and Born charges by perturbation theory in VASP (24 atoms): 584 s on 16 vCPUs (AMD EPYC).", "LDA relaxation under constant forces in VASP (24 atoms): 168 s on 16 vCPUs (AMD EPYC).", "LDA levels on a fine mesh in VASP (24 atoms): 365 s on 16 vCPUs (AMD EPYC).", "HSE06 single point in VASP, 2 runs (24 atoms): 485 to 600 s each on 32 vCPUs (AMD EPYC).", "dielectric-dependent hybrid single point in VASP (24 atoms): 513 s on 32 vCPUs (AMD EPYC)."]}